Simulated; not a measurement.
{"formula": "ReSi", "space_group": "P2_13", "property": "relaxed structure and ground state", "method": {"name": "BEEF-vdW", "program": "VASP 6.6.1", "in_general": "The crystal is relaxed with density functional theory in VASP, a plane-wave PAW code, using BEEF-vdW, a nonlocal van der Waals functional that was trained on molecules, solids and surfaces, with spin. DFT starts from a learned potential's guess (PET-MAD or PET-OMat) where that lies near the starting structure, and from the starting structure too where the guess goes far. A few collinear magnetic orders are tried wherever a moment survives, and the relaxation keeps the starting symmetry unless such an order lowers it. All this is at 0 K, for perfectly ordered crystals, without zero-point energy, spin–orbit coupling or a Hubbard U. VASP gives the energies, forces and stresses, and our own optimiser moves the atoms and the cell, with the stress corrected for the finite cutoff."}, "structure": {"cell": {"a": 4.794}, "sites": [["Re", "4a", 0.1155, 0.1155, 0.1155], ["Si", "4a", 0.4053, 0.4053, 0.4053]], "relaxed_in": "BEEF-vdW", "starting_structure": "a measured one from the Crystallography Open Database", "before_relaxation": {"space_group": "P2_13", "cell": {"a": 4.775}, "sites": [["Re", "4a", 0.11, 0.11, 0.11], ["Si", "4a", 0.41, 0.41, 0.41]]}}, "values": {"volume_Å3_per_atom": 13.77, "density_g_per_cm3": 12.92, "formation_energy_eV_per_atom": -0.272, "band_gap_eV": 0.0, "magnetic_order": "none"}, "measured": ["Measured at an unlisted temperature: a = 4.775 Å (McNees and Searcy, Journal of the American Chemical Society 77, 5290, 1955; COD 4124670). The relaxed volume is 1.2% larger. In the measured cell, the relaxed fractional coordinates put every atom within 0.05 Å of its measured place."], "notes_on_the_results": {"notes": ["Relaxed ReSi: space group P2_13, 8 atoms in the primitive cell, 13.77 Å³ per atom, 12.92 g/cm³", "Neighbours: Re has 7 Si (1 at 2.41, 3 at 2.51 and 3 at 2.69 Å) and 6 Re at 2.94 Å. Si has 7 Re (1 at 2.41, 3 at 2.51 and 3 at 2.69 Å). The shortest Si–Si distance is 2.96 Å.", "Formation energy: −0.272 eV per atom, from hcp Re (space group P6_3/mmc) and Si (space group Fd-3m).", "Magnetism: no moments. No lower state came from starting with parallel spins.", "Band gap (BEEF-vdW): none, so it is a metal. The density of states at the Fermi level, averaged over about 0.1 eV, is 0.68 per eV per atom."]}, "run_times": {"this_calculation": ["VASP, BEEF-vdW single point, 4 runs (8 atoms): from 25 s (250 k-points, light settings) to 49 s (432 k-points) on 16 vCPUs, summing to 2.5 min.", "The learned potential PET-OMat, finite-difference Hessian to precondition DFT's relaxation (8 atoms): 12 s on 4 vCPUs (Intel Xeon).", "VASP, BEEF-vdW relaxation (8 atoms, 250 k-points, 4 steps): 1.9 min on 16 vCPUs (AMD EPYC).", "VASP, BEEF-vdW single point with band energies (8 atoms, 432 k-points, bands at 69 k-points): 99 s on 16 vCPUs (Intel Xeon).", "Together these used 97 vCPU-minutes."]}}